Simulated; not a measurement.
{"formula": "CaAl2", "space_group": "Fd-3m", "property": "relaxed structure and ground state", "method": {"name": "r²SCAN0", "program": "dft", "in_general": "The crystal is relaxed with density functional theory in a plane-wave PAW code, using r²SCAN0, a hybrid of r²SCAN with a quarter of exact exchange, with spin. DFT starts from a learned potential's guess (PET-MAD or PET-OMat) where that lies near the starting structure, and from the starting structure too where the guess goes far. A few collinear magnetic orders are tried wherever a moment survives, and the relaxation keeps the starting symmetry unless such an order lowers it. All this is at 0 K, for perfectly ordered crystals, without zero-point energy, spin–orbit coupling, a Hubbard U or long-range dispersion forces. Here r²SCAN relaxes each crystal first and searches its magnetic orders. r²SCAN0 then relaxes it again on a coarser k-mesh, and its energy is corrected to the usual mesh by the change that r²SCAN shows between the two. In HSE06, where we tested it, that leaves an error of about 2 meV per atom in an insulator, and up to 20 in a metal. Where both functionals give a crystal no moments and a gap of over 0.15 eV, and r²SCAN shows that the coarser mesh displaces its structure, that is corrected in the same way."}, "notes": ["r²SCAN0 began from r²SCAN's result, and ran on a coarser k-mesh. Its energy is corrected to the usual mesh by the change that r²SCAN shows between the two, which in a metal leaves it uncertain by 5 to 20 meV per atom."], "values": {"volume_Å3_per_atom": 21.31, "density_g_per_cm3": 2.44, "formation_energy_eV_per_atom": -0.345, "band_gap_eV": 0.0, "magnetic_order": "none"}, "structure": {"origin_choice": 2, "cell": {"a": 7.997}, "sites": [["Ca", "8a", 0.125, 0.125, 0.125], ["Al", "16d", 0.5, 0.5, 0.5]], "relaxed_in": "r²SCAN0", "starting_structure": "a measured one from the Crystallography Open Database", "before_relaxation": {"space_group": "Fd-3m", "origin_choice": 2, "cell": {"a": 8.02}, "sites": [["Ca", "8a", 0.125, 0.125, 0.125], ["Al", "16d", 0.5, 0.5, 0.5]]}}, "measured": ["Measured at an unlisted temperature: a = 8.020 Å (Zeitschrift für Kristallographie 100, 540, 1939; COD 1010450). Cells that old were often given in kX units, and so may be 0.2% too short. The relaxed volume is 0.9% smaller."], "notes_on_the_results": {"notes": ["Relaxed CaAl₂: space group Fd-3m, 6 atoms in the primitive cell, 21.31 Å³ per atom, 2.44 g/cm³", "Neighbours: Ca has 12 Al at 3.32 Å and 4 Ca at 3.46 Å. Al has 6 Al at 2.83 Å and 6 Ca at 3.32 Å [icosahedron].", "Formation energy: −0.345 eV per atom, from fcc Ca (space group Fm-3m) and fcc Al (space group Fm-3m).", "Magnetism: no moments. No lower state with moments came from a search in r²SCAN.", "r²SCAN had relaxed the crystal to 21.19 Å³ per atom.", "Band gap (r²SCAN0): none, so it is a metal."]}, "run_times": {"this_calculation": ["r²SCAN single point, 10 runs (6 atoms): from 1 s (7×7×7 k-mesh, light settings) to 14 s (7×7×7 k-mesh, spin-polarised, light settings) on 4 vCPUs, summing to 41 s.", "r²SCAN single point, 3 runs (12 atoms, spin-polarised, light settings): from 6 s (256 k-points) to 10 s (216 k-points) on 16 vCPUs, summing to 23 s.", "r²SCAN relaxation (6 atoms, 7×7×7 k-mesh, 4 steps): 7 s on 4 vCPUs (AMD EPYC).", "r²SCAN0 relaxation (6 atoms, 5×5×5 k-mesh, 3 steps): 33 s on 16 vCPUs (AMD EPYC).", "Together these used 18 vCPU-minutes."]}}